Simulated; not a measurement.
{"formula": "Cs3SnTe3", "space_group": "C2/c", "property": "spin–orbit splittings at the band edges", "method": {"name": "r²SCAN with spin–orbit coupling", "program": "dft", "known_error": "In our tests on 11 semiconductors with no atom heavier than tellurium, r²SCAN's split-off energies were typically 5% under the measured ones (in Carrier and Wei, arXiv:cond-mat/0403409), while its gaps are usually too narrow, and its spin splittings have had only one test against measurement (Sakano et al., arXiv:1205.3005)."}, "notes": ["The bands, and so the gap, were made self-consistent with spin–orbit coupling, with no atom moved.", "The crystal has an inversion, which with time reversal keeps every level twofold, so no band's spins are split.", "Coordinates of k are in the reciprocal axes of the conventional cell.", "The remaining notes are on the crystal's structure and ground state.", "The gap in r²SCAN+rVV10 is typically 20 to 30% too narrow, by our tests."], "structure": {"cell": {"a": 17.505, "b": 14.357, "c": 10.26, "beta": 97.15}, "sites": [["Cs", "4e", 0, 0.0874, 0.25], ["Cs", "4e", 0, 0.3906, 0.25], ["Cs", "8f", 0.092, 0.3122, 0.6342], ["Cs", "8f", 0.2133, 0.0282, 0.6825], ["Sn", "8f", 0.1762, 0.259, 0.0474], ["Te", "8f", 0.0769, 0.1303, 0.9223], ["Te", "8f", 0.1201, 0.4354, 0.9801], ["Te", "8f", 0.1882, 0.232, 0.3168]], "relaxed_in": "r²SCAN+rVV10", "starting_structure": "a measured one from the Crystallography Open Database"}, "values": {"r²SCAN_gap_without_the_coupling_eV": 1.49, "r²SCAN_gap_with_the_coupling_eV": 1.42, "valence_top_at": "near k = (0.92, 0, 0.31)", "conduction_bottom_at": "near k = (0.92, 0, 0.38)", "valence_spin_splitting_meV": 0, "valence_spin_splitting_coefficient_α_eV_Å": 0, "conduction_spin_splitting_meV": 0, "conduction_spin_splitting_coefficient_α_eV_Å": 0}, "ground_state": {"method": "r²SCAN+rVV10", "program": "dft", "energy_above_hull_meV_per_atom": 0, "magnetic_order": "none"}, "notes_on_the_results": {"notes": ["Without the coupling, neither edge is a threefold level that lies clear of the other bands, so no split-off energy is given."]}, "run_times": {"this_property": ["r²SCAN single point (28 atoms, 8 k-points): 25 s on 4 vCPUs (AMD EPYC).", "r²SCAN single point (28 atoms, 30 k-points): 15 s on 16 vCPUs (AMD EPYC).", "r²SCAN single point with band energies, 4 runs (28 atoms, 8 k-points): from 18 s (bands at 15 k-points) to 31 s (bands at 30 k-points) on 16 vCPUs (AMD EPYC), summing to 96 s.", "r²SCAN+SOC single point with band energies (28 atoms, 8 k-points, with a search for the band edges over many further k-points): 69 s on 16 vCPUs (AMD EPYC).", "Together these used 50 vCPU-minutes."]}}